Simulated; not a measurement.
{"formula": "Cu2CdGeSe2S2", "space_group": "C2", "property": "phonon spectrum", "method": {"name": "harmonic phonons by finite displacements in r²SCAN", "program": "The DFT code for the forces and phonopy 4.13 for the dynamical matrices, with our own scripts for the force constants, their interpolation and the sums", "known_error": "In our tests of r²SCAN on insulators without moments, the highest optical frequency at Γ, without any longitudinal shift, was typically 1.3% from the measured one (91 crystals) and the entropy at 298 K 1.2% (62), with nine in ten within about 6 and 4%, but one soft polar mode was 30% too low. Those tests had phonopy's usual interpolation, and not this one, which hasn't been tested against measurement. It's least sure for the softest sound waves, which it can make too stiff or too soft, and so for the displacements, above all in layers, chains or molecules."}, "notes": ["The force constants are from frozen waves at 6 distinct wavevectors, on a superlattice that is at least 11 Å across.", "The LO–TO splitting is from Born charges and ε∞ found by perturbation theory with r²SCAN.", "The optical frequencies at Γ are without the shift of the longitudinal modes.", "The sums over the modes are given whether or not the crystal survives to each temperature, and leave out anharmonicity and thermal expansion.", "An instability between the calculated wavevectors could be missed, as could a weak one to a uniform strain.", "The Debye temperature is that of a Debye spectrum with the same mean frequency, and can lie far from the usual one, which rests on the sound waves.", "Wavevectors q are in the reciprocal axes of the conventional cell.", "The remaining notes are on the crystal's structure and ground state.", "r²SCAN puts Cu's and Ag's filled d levels too high, so such a compound's gap is typically 0.6 to 1.1 eV too narrow, and can close."], "values": {"has_imaginary_modes": false, "highest_frequency_cm-1": 368, "optical_frequencies_at_gamma_cm-1": [54, 54, 73, 76, 100, 100, 131, 148, 158, 175, 178, 183, 193, 227, 264, 265, 275, 276, 286, 335, 354], "highest_longitudinal_frequency_at_gamma_cm-1": 368, "frequencies_at_zone_boundary_cm-1": {"q = (1, 0, 1/2)": [46, 51, 62, 70, 72, 82, 89, 90, 122, 126, 139, 150, 173, 176, 178, 188, 225, 264, 268, 273, 284, 287, 343, 362], "q = (1/2, 1/2, 1/2)": [46, 48, 51, 54, 56, 65, 84, 88, 130, 133, 140, 159, 174, 178, 182, 184, 229, 263, 270, 273, 284, 288, 337, 360], "q = (1/2, 1/2, 0)": [47, 53, 65, 67, 68, 83, 89, 95, 118, 126, 133, 158, 171, 178, 181, 184, 228, 260, 272, 275, 281, 288, 345, 358], "q = (1, 0, 0)": [48, 50, 55, 56, 65, 68, 87, 87, 114, 121, 153, 157, 174, 176, 184, 186, 226, 258, 274, 275, 284, 287, 339, 365], "q = (0, 0, 1/2)": [49, 51, 64, 64, 71, 83, 92, 94, 113, 122, 142, 151, 167, 175, 184, 195, 226, 254, 271, 273, 286, 296, 340, 356]}, "dispersion_cm-1": {"(ζ, 0, 0)": {"ζ = 0": [0, 0, 0, 54, 54, 73, 77, 100, 100, 133, 148, 158, 175, 178, 183, 195, 227, 264, 266, 275, 284, 286, 335, 361], "ζ = 1/4*": [19, 19, 31, 54, 54, 72, 76, 98, 100, 133, 150, 159, 174, 178, 183, 193, 227, 264, 268, 275, 282, 287, 336, 362], "ζ = 1/2*": [35, 36, 52, 54, 59, 69, 78, 94, 97, 133, 152, 159, 173, 178, 183, 190, 227, 261, 271, 275, 281, 288, 337, 363], "ζ = 3/4*": [45, 47, 54, 55, 65, 68, 86, 90, 100, 129, 153, 158, 173, 177, 184, 187, 226, 259, 273, 275, 282, 288, 338, 364], "ζ = 1": [48, 50, 55, 56, 65, 68, 87, 87, 114, 121, 153, 157, 174, 176, 184, 186, 226, 258, 274, 275, 284, 287, 339, 365]}, "(0, ζ, 0)": {"ζ = 0": [0, 0, 0, 54, 55, 74, 76, 100, 100, 131, 151, 158, 178, 181, 184, 193, 229, 263, 265, 276, 281, 288, 346, 354], "ζ = 1/4*": [34, 38, 54, 59, 61, 75, 80, 97, 97, 131, 144, 158, 178, 180, 183, 188, 229, 261, 270, 276, 280, 288, 347, 354], "ζ = 1/2*": [46, 57, 62, 62, 73, 84, 91, 92, 112, 130, 133, 158, 174, 176, 182, 183, 228, 258, 275, 276, 279, 287, 347, 356], "ζ = 3/4*": [48, 57, 60, 63, 65, 73, 88, 88, 118, 125, 145, 158, 173, 174, 184, 184, 227, 258, 273, 275, 284, 285, 343, 361], "ζ = 1": [48, 50, 55, 56, 65, 68, 87, 87, 114, 121, 153, 157, 174, 176, 184, 186, 226, 258, 274, 275, 284, 287, 339, 365]}, "(0, 0, ζ)": {"ζ = 0": [0, 0, 0, 54, 54, 73, 76, 100, 100, 132, 148, 160, 175, 178, 183, 195, 227, 265, 270, 275, 286, 291, 335, 356], "ζ = 1/8*": [18, 23, 35, 55, 56, 72, 77, 98, 100, 132, 148, 158, 173, 180, 183, 194, 228, 262, 270, 275, 285, 292, 336, 356], "ζ = 1/4*": [33, 42, 55, 61, 67, 72, 80, 95, 99, 132, 147, 156, 170, 180, 183, 194, 227, 258, 270, 276, 285, 294, 337, 356], "ζ = 3/8*": [43, 54, 56, 65, 72, 81, 93, 95, 98, 129, 144, 152, 168, 177, 184, 195, 226, 254, 270, 275, 286, 296, 339, 356], "ζ = 1/2": [49, 51, 64, 64, 71, 83, 92, 94, 113, 122, 142, 151, 167, 175, 184, 195, 226, 254, 271, 273, 286, 296, 340, 356]}}, "density_of_states": {"bin_width_cm-1": 20, "percent_of_modes": [0, 1, 13, 11, 9, 2, 7, 7, 9, 8, 0, 4, 2, 11, 8, 0, 2, 5, 2]}, "mean_frequency_cm-1": 171, "mean_frequency_by_element_cm-1": {"Cu": 114, "Cd": 96, "Ge": 196, "Se": 156, "S": 266}, "debye_temperature_of_the_mean_frequency_K": 327, "widest_gap_cm-1": 39, "branch_groups": [{"branches": 16, "range_cm-1": [0, 200], "kinetic_energy_percent": {"Cu": 35, "Se": 31, "Cd": 18}}, {"branches": 1, "range_cm-1": [225, 229], "kinetic_energy_percent": {"Se": 53, "Ge": 29, "S": 15}}, {"branches": 5, "range_cm-1": [254, 296], "kinetic_energy_percent": {"S": 69, "Ge": 13}}, {"branches": 1, "range_cm-1": [335, 347], "kinetic_energy_percent": {"S": 78, "Ge": 20}}, {"branches": 1, "range_cm-1": [354, 368], "kinetic_energy_percent": {"S": 71, "Ge": 28}}], "zero_point_energy_meV_per_atom": 31.7, "vibrational_free_energy_meV_per_atom": {"50 K": 31, "100 K": 26, "200 K": 5, "298 K": -27, "600 K": -166, "1000 K": -411}, "vibrational_entropy_J_per_K_mol_atoms": {"50 K": 5.1, "100 K": 13.4, "200 K": 26.4, "298 K": 35.4, "600 K": 52.2, "1000 K": 64.8}, "isochoric_heat_capacity_J_per_K_mol_atoms": {"50 K": 8.4, "100 K": 15.6, "200 K": 21.5, "298 K": 23.2, "600 K": 24.5, "1000 K": 24.8}, "isochoric_specific_heat_at_298_K_J_per_g_K": 0.348, "mean_on_site_force_constant_N_per_m": {"Cu": 61, "Cd": 86, "Ge": 207, "Se": 133, "S": 147}, "rms_displacement_along_one_axis_at_298_K_Å": {"Cu": 0.133, "Cd": 0.125, "Ge": 0.091, "Se": 0.101, "S": 0.1}, "rms_displacement_along_one_axis_at_0_K_Å": {"Cu": 0.054, "Cd": 0.046, "Ge": 0.041, "Se": 0.043, "S": 0.051}, "rms_displacement_by_axis_at_298_K_Å": {"Cu": {"a": 0.132, "b": 0.131, "c": 0.132}, "Cd": {"a": 0.132, "b": 0.121, "c": 0.12}, "Ge": {"a": 0.089, "b": 0.092, "c": 0.092}, "Se": {"a": 0.105, "b": 0.102, "c": 0.1}, "S": {"a": 0.096, "b": 0.1, "c": 0.101}}}, "structure": {"cell": {"a": 12.092, "b": 5.626, "c": 5.64, "beta": 117.02}, "sites": [["Cu", "4c", 0.2505, 0, 0.2798], ["Cd", "2a", 0, 0.4955, 0], ["Ge", "2b", 0, 0.015, 0.5], ["Se", "4c", 0.1381, 0.7775, 0.8663], ["S", "4c", 0.1313, 0.2344, 0.4021]], "relaxed_in": "r²SCAN", "starting_structure": "a calculated one from the Open Quantum Materials Database"}, "ground_state": {"method": "r²SCAN", "program": "dft", "energy_above_hull_meV_per_atom": 12, "magnetic_order": "none"}, "notes_on_the_results": {"notes": ["For the interpolation, each force constant, apart from the dipoles' part, which is summed by Ewald's method, is shared among its pair's periodic images, with weights that fall as the seventh power of their distance, and the shares are then adjusted to meet Born and Huang's conditions of rotational invariance and zero stress. That leaves the modes at the superlattice's own wavevectors as they were calculated.", "The zone's boundary is listed only where a wave doubles the cell. The softest mode there has 60% of its kinetic energy on Cd, 20% on Se and 12% on Cu. Cd moves furthest.", "The dispersion's lines are in the reciprocal axes of the conventional cell, and run from Γ up to the wave that doubles the primitive cell. A point with * is interpolated, which is least sure for the lowest branches, and can make a real mode imaginary, or an imaginary one real. At ζ = 0 the longitudinal modes have their shift for that direction."]}, "run_times": {"this_property": ["r²SCAN single point (8 atoms, 384 k-points): 41 s on 4 vCPUs (AMD EPYC).", "r²SCAN single point, 113 runs: from 17 s (8 atoms, 384 k-points) to 79 s (16 atoms, 192 k-points) on 16 vCPUs (AMD EPYC), summing to 84 min.", "r²SCAN DFPT permittivity and Born charges with their ground state (8 atoms, 240 k-points, further k-points of its own for the field's response): 2.0 min on 16 vCPUs (AMD EPYC).", "phonopy, phonon spectrum and thermal properties from given force constants (8 atoms): 4 s on 4 vCPUs (AMD EPYC).", "phonopy, phonon spectrum and thermal properties from given force constants (8 atoms): 18 s on 1 vCPU (Intel Xeon).", "phonopy, phonon density of states from given force constants (8 atoms): 8 s on 1 vCPU (Intel Xeon).", "phonopy, phonon dispersion from given force constants (8 atoms): 1 s on 1 vCPU (Intel Xeon).", "Together these used 23 vCPU-hours."]}}